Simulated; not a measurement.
{"property": "how strain changes a hop's barrier", "host": "zircon-type ZrSiO4", "formula": "ZrSiO4", "defect": "an interstitial Cl", "symbol": "Cl_i", "method": "Plane-wave PAW DFT, in a supercell of 180 sites with one k-point away from Γ, Gaussian smearing of 0.01 eV and no symmetry, at 0 K and without vibrations, dispersion or spin–orbit coupling. The starts are the lowest form and the highest saddle of the lowest path for long-range travel that a search with elastic bands had found in r²SCAN, without strain and with an older build. r²SCAN relaxed the atoms to 0.005 eV/Å without strain, and to 0.01 at each strain of the series. The saddle, to twice those forces, came from a minimum-mode search that tested its curvature and order once but not its ends, and was mostly followed by relaxations across that mode and our own Newton steps along it. HSE06 and PBEsol each moved the atoms again, without strain. Each method has its own lattice and elastic constants, and its cutoff's middle is 570 eV in r²SCAN, 510 eV in HSE06 and 510 eV in PBEsol. Each relaxed cell was searched for lower electronic states. A strained one starts from the unstrained structure and magnetic order, so another form may come lower under strain. Dipoles come from the stress less the perfect supercell's, averaged over the defect's own symmetry. Charged formation energies have Kumagai and Oba's correction, with r²SCAN's static permittivity and its slope in the strain. Their dipoles take the band edge's own slope, in place of the program's estimated offset. A barrier is a plain difference of energies.", "known_error": "This kind missed its check against measurements. The main methods missed five measured migration volumes, all small, by 93% of their mean size on average. Only one was in a host with a gap, germanium, where r²SCAN has the right sign but over twice the size. No saddle's anisotropy was checked. A migration volume can depend on the supercell's size, mostly in oxides and Ge. In r²SCAN a larger supercell changed 13 of 77 migration volumes by over 10% and 0.5 Å³, with a median of 19% among those. Ten of them were among the 32 in oxides, and two among the five in Ge.", "definitions": "Strain and stress are positive in tension. The conventional cell's a lies along x and its b in the plane of x and y, and tensors are listed as xx, yy, zz, yz, xz and xy. The elastic dipole is minus the formation energy's slope in the strain, with the atoms' chemical potentials fixed. The relaxation volume is that energy's slope in the pressure, where 1 Å³ is 6.24 meV/GPa. It's the crystal's change of volume at a fixed number of sites. An atom's listed neighbours are only its nearest, and may leave out bonds that are over about a tenth longer. A charged defect's values depend on where its electrons go, and have the Fermi level tied to the valence band's top unless they name the conduction band. Where a strain splits either edge, dipoles and slopes take its mean. The barrier is the saddle's energy over the lowest form's, which needn't lie beside it, and leaves out the defect's formation. The migration dipole is the saddle's less the mean over the lowest form's orientations, and a positive migration volume means that pressure raises the barrier. Under biaxial strain the crystal is a film on the named plane with a free face, and under uniaxial stress a bar along the named direction with free sides, both by linear elasticity. Slopes are for the printed orientation under each equivalent plane or direction. The series takes at each sign the one that lowers the energy most, as if the defect could turn, and does so for the form and the saddle separately, so it gives the easiest copy of this hop, which needn't be enough for long-range travel. The barrier's slopes hold only while a strain splits the lowest form's orientations by less than kT.", "notes": ["The search for this path had a higher r²SCAN barrier in a larger supercell, so the barrier here, and any rate from it, probably depends on the cell's size.", "Another form lay within 0.15 eV of the lowest, and could fall below it under strain.", "This charge needn't be the stable one at a given Fermi level.", "The series changes the barrier by more than the margin at which the search met another saddle on this path. No such rival was strained, so at the larger strains this needn't be the barrier to travel.", "Without strain, one such path runs only along one line, or any equivalent one, and the search found none as low that spreads further."], "host_crystal": {"space_group": "I4_1/amd", "a_b_c_Å": {"r²SCAN": [6.623, 6.623, 5.988], "HSE06": [6.616, 6.616, 5.966], "PBEsol": [6.616, 6.616, 5.976]}, "volume_per_atom_Å3": {"r²SCAN": 10.94, "HSE06": 10.88, "PBEsol": 10.9}, "bulk_modulus_GPa": {"r²SCAN": 223, "HSE06": 223, "PBEsol": 217}, "elastic_constants_in_r²SCAN_GPa": {"C11": 417, "C12": 66, "C13": 154, "C33": 480, "C44": 110, "C66": 49}, "band_gap_eV": {"r²SCAN": 5.24, "HSE06": 6.49, "PBEsol": 4.7}, "gap_under_pressure_meV_per_GPa": {"r²SCAN": 27.6, "HSE06": 27.5, "PBEsol": 25.8}}, "lowest_form": {"charge": 1, "net_spin_μB": 0, "structure_in_r²SCAN": {"point_group_within_0.1_Å": "1", "in_words": "One Cl lies between the sites, with 2 O at 1.86 to 1.93 Å. The host's other largest moves are O by 0.39 Å and O by 0.30 Å.", "nearest_atoms_Å": ["Cl 0.00 0.00 0.00", "O 1.86 -0.13 0.06", "O -1.92 -0.09 -0.14", "O -0.65 -1.59 1.90"]}, "Bader_charges_and_volumes_in_r²SCAN": "Cl +0.05 e and 14.4 Å³; the perfect host's O -1.52 e and 13.3 Å³; the perfect host's Si +3.32 e and 2.8 Å³; the perfect host's Zr +2.77 e and 9.6 Å³", "elastic_dipole_eV": {"r²SCAN": [12.0, 22.3, 13.6, -0.2, -6.0, -0.5], "HSE06": [11.9, 22.1, 14.1, -0.3, -5.9, -0.7], "PBEsol": [10.7, 20.1, 13.0, -0.4, -5.2, -0.7]}, "relaxation_volume_Å3": {"r²SCAN": 11.8, "HSE06": 11.8, "PBEsol": 11.0}, "relaxation_volume_with_the_Fermi_level_at_the_conduction_band_Å3": {"r²SCAN": 16.2, "HSE06": 16.2, "PBEsol": 15.1}}, "saddle": {"charge": 1, "net_spin_μB": 0, "structure_in_r²SCAN": {"point_group_within_0.1_Å": "1", "in_words": "One Cl lies between the sites, with 1 O at 1.68 Å and 1 Zr at 2.41 Å. One O has 1 Cl at 1.68 Å, 1 Si at 1.73 Å and 1 Zr at 2.31 Å, and lies 0.65 Å from a site of O, which in the perfect crystal has 3 neighbours at a mean 2.01 Å. The host's other largest moves are Si by 0.50 Å, O by 0.42 Å and Zr by 0.35 Å.", "nearest_atoms_Å": ["O -0.71 0.41 0.17", "Cl 0.71 -0.41 -0.17", "Si -0.36 1.69 -0.95", "Zr -0.26 1.33 2.25", "Zr -0.27 -2.43 0.72", "O 1.10 -2.49 -1.36"]}, "Bader_charges_and_volumes_in_r²SCAN": "Cl +0.15 e and 14.4 Å³; O -1.06 e and 10.4 Å³", "elastic_dipole_eV": {"r²SCAN": [11.2, 35.4, 13.9, 0.3, 0.0, -3.8], "HSE06": [11.0, 35.8, 14.4, 0.4, -0.1, -3.8], "PBEsol": [10.1, 31.9, 13.0, 0.4, 0.0, -3.5]}, "relaxation_volume_Å3": {"r²SCAN": 15.3, "HSE06": 15.5, "PBEsol": 14.2}, "relaxation_volume_with_the_Fermi_level_at_the_conduction_band_Å3": {"r²SCAN": 19.7, "HSE06": 19.9, "PBEsol": 18.4}}, "hop": {"largest_moves_between_its_ends": "Cl by (-0.3, -1.1, -1.1) Å", "barrier_eV": {"r²SCAN": 0.27, "HSE06": 0.17, "PBEsol": 0.33}, "migration_dipole_eV": {"r²SCAN": [-5.9, 18.2, 0.3, 0.3, 0.0, -3.8], "HSE06": [-6.0, 18.7, 0.4, 0.4, -0.1, -3.8], "PBEsol": [-5.3, 16.5, 0.0, 0.4, 0.0, -3.5]}, "migration_volume_Å3": {"r²SCAN": 3.6, "HSE06": 3.7, "PBEsol": 3.3}, "slopes_of_the_barrier": {"meV_per_%_of_biaxial_strain": {"(0 0 1)": {"r²SCAN": -121, "HSE06": -125, "PBEsol": -112}}, "meV_per_%_of_strain_under_uniaxial_stress": {"[1 0 0]": {"r²SCAN": 68, "HSE06": 69, "PBEsol": 62}, "[0 1 0]": {"r²SCAN": -184, "HSE06": -189, "PBEsol": -168}}}, "classical_rates_with_an_assumed_prefactor_of_1e13_per_s": {"at_400_°C": "A method's barrier is under 3 kT, so such a rate doesn't apply."}}, "agreement_of_the_methods": "Each of the defect's volumes and slopes has 3 methods. Of the 8 that aren't close to zero, they agree on every sign, and their range is a median 9% of the largest size.", "series_in_r²SCAN": {"hydrostatic_pressure": {"volume_change_%": [-1.5, 0.0, 1.5], "pressure_GPa": [3.48, 0.0, -3.21], "lowest_form": {"mean_distance_from_Cl_to_its_2_nearest_O_Å": [1.893, 1.897, 1.902]}, "saddle": {"mean_distance_from_Cl_to_its_1_nearest_O_Å": [1.675, 1.675, 1.676]}, "barrier_eV": [0.349, 0.274, 0.201]}, "biaxial_strain_on_(0 0 1)": {"strain_%": [-2.0, -1.0, 0.0, 1.0, 2.0], "stress_GPa": [-8.51, -4.05, 0.0, 3.64, 6.89], "volume_change_per_unit_strain": 1.36, "lowest_form": {"mean_distance_from_Cl_to_its_2_nearest_O_Å": [1.884, 1.889, 1.897, 1.905, 1.915]}, "saddle": {"mean_distance_from_Cl_to_its_1_nearest_O_Å": [1.679, 1.676, 1.675, 1.676, 1.704]}, "barrier_eV": [0.539, 0.401, 0.274, 0.159, 0.062]}, "uniaxial_stress_along_[1 0 0]_unless_another_is_named": {"strain_%": [-1.0, 0.0, 1.0], "stress_GPa": [-3.81, 0.0, 3.53], "volume_change_per_unit_strain": 0.65, "lowest_form": {"direction": ["[1 0 0]", null, "[0 1 0]"], "mean_distance_from_Cl_to_its_2_nearest_O_Å": [1.892, 1.897, 1.9]}, "saddle": {"direction": ["[1 0 0]", null, "[0 1 0]"], "mean_distance_from_Cl_to_its_1_nearest_O_Å": [1.672, 1.675, 1.676]}, "barrier_eV": [0.262, 0.274, 0.148]}}, "run_times": ["r²SCAN relaxation and search for lower states of the perfect supercell, in the DFT code (180 atoms): 416 s on 8 vCPUs (AMD EPYC).", "r²SCAN relaxation and search for lower states, in the DFT code (181 atoms): 556 s on 8 vCPUs (AMD EPYC 9755).", "r²SCAN relaxations and searches for lower states under strain of the perfect supercell, in the DFT code, 4 runs (180 atoms): 612 to 976 s each on 8 vCPUs (AMD EPYC).", "r²SCAN relaxations and searches for lower states under strain, in the DFT code (181 atoms): 4,403 s on 8 vCPUs (AMD EPYC 9755).", "r²SCAN saddle search and search for lower states, in the DFT code (181 atoms): 1,553 s on 8 vCPUs (AMD EPYC 9755).", "r²SCAN saddle searches and searches for lower states under strain, in the DFT code (181 atoms): 4,306 s on 8 vCPUs (AMD EPYC 9755).", "HSE06 relaxation and search for lower states of the perfect supercell, in the DFT code (180 atoms): 40 s on one H100.", "HSE06 relaxation and search for lower states, in the DFT code (181 atoms): 39 s on one H100.", "HSE06 saddle search and search for lower states, in the DFT code (181 atoms): 56 s on one H100.", "PBEsol relaxation and search for lower states of the perfect supercell, in the DFT code (180 atoms): 130 s on 8 vCPUs (AMD EPYC).", "PBEsol relaxation and search for lower states, in the DFT code (181 atoms): 160 s on 8 vCPUs (AMD EPYC 9755).", "PBEsol saddle search and search for lower states, in the DFT code (181 atoms): 160 s on 8 vCPUs (AMD EPYC 9755)."]}